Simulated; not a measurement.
{"formula": "SiC", "space_group": "P6_3mc", "property": "infrared spectrum", "method": {"name": "r²SCAN, from the harmonic vibrations at Γ and the Born charges", "program": "dft", "known_error": "In our tests of r²SCAN on 200 measured infrared and Raman lines of 41 crystals, half of the frequencies were within 1.6% and nine in ten within 7%, soft ones worst, but no intensity was compared with a measurement."}, "notes": ["By symmetry, the optical modes are 6E2, seen in Raman spectra alone; 5A1 + 5E1, seen in both Raman and infrared spectra; and 6B1, seen in neither.", "The lines are at their harmonic, transverse frequencies. Stability away from Γ wasn't calculated. Only some are described one by one, mostly the strongest. Intensities are areas, averaged over directions and for a mole of the formula as it's written. A relative one has the largest as 100, and is null where symmetry forbids the line. Brackets give the direction of the field that is absorbed. Only the main shares of the kinetic energy are given. A line with no motion named may still stretch bonds.", "The remaining notes are on the crystal's structure and ground state.", "The gap in r²SCAN is typically 20 to 30% too narrow, by our tests."], "caution": "The crystal's structure or ground state is in some doubt; see the notes after the results.", "values": {"infrared_active_lines": 10, "strongest_line_cm-1": 800, "its_intensity_km_per_mol": 1694, "total_intensity_km_per_mol": 2584, "highest_polar_longitudinal_frequency_cm-1": 978, "lines": [{"frequency_cm-1": 147, "symmetry": "E2", "relative_intensity": null, "raman_active": true, "kinetic_energy": "Si 71%, C 29%"}, {"frequency_cm-1": 790, "symmetry": "A1 (∥ c)", "relative_intensity": 52, "raman_active": true, "kinetic_energy": "C 70%, Si 30%", "motion": "stretches Si–C"}, {"frequency_cm-1": 800, "symmetry": "E1 (⊥ c)", "relative_intensity": 100, "raman_active": true, "kinetic_energy": "C 70%, Si 30%", "motion": "stretches Si–C"}, {"frequency_cm-1": 955, "symmetry": "B1", "relative_intensity": null, "raman_active": false, "kinetic_energy": "C 72%, Si 28%", "motion": "stretches Si–C"}], "all_absorbing_lines_cm-1": [239, 244, 508, 516, 772, 780, 790, 800, 891, 896], "their_relative_intensities": [0, 0, 0, 0, 0, 0, 52, 100, 0, 0]}, "measured": ["Measured on SiC (3C, F-43m): zone-centre LO phonon 972 cm⁻¹ (bulk value).", "Measured on SiC (phase not stated): zone-centre LO phonon 29.15 THz.", "Measured on SiC (phase not stated): zone-centre LO phonon 960 cm⁻¹ (single crystal, infrared Lorentz oscillator parameter)."], "structure": {"cell": {"a": 3.079, "c": 15.106}, "sites": [["Si", "2a", 0, 0, 0], ["Si", "2b", "1/3", "2/3", 0.1668], ["Si", "2b", "1/3", "2/3", 0.8333], ["C", "2a", 0, 0, 0.3746], ["C", "2b", "1/3", "2/3", 0.0418], ["C", "2b", "1/3", "2/3", 0.7083]], "relaxed_in": "r²SCAN", "starting_structure": "a measured one from the Crystallography Open Database"}, "ground_state": {"method": "r²SCAN", "program": "dft", "energy_above_hull_meV_per_atom": 0, "magnetic_order": "none"}, "notes_on_the_results": {"notes": ["The Born charges, as means over directions and each element's atoms, are 2.73 for Si and −2.73 for C.", "The remaining notes are on the crystal's structure and ground state.", "One structure of this formula that might lie lower, SiC (a second form in space group R3m, with 98 atoms in its primitive cell), went uncalculated, so the energy above the hull may be too low."]}, "run_times": {"this_property": ["r²SCAN DFPT Γ-point phonons, permittivity and Born charges with their ground state (12 atoms, 128 k-points, 128-point k-mesh for the field's response in a reduced basis): 68 s on 16 vCPUs (Intel Xeon)."]}}